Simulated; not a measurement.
{"formula": "BaPt2S4", "space_group": "P2_1/m", "property": "Seebeck coefficient against doping and temperature", "of": {"carriers": "electrons"}, "method": {"name": "Boltzmann equation at a constant relaxation time, on HSE06's bands with spin–orbit coupling, as our own script fitted them to its levels and r²SCAN's", "program": "The DFT code and BoltzTraP2 26.3.1", "known_error": "In our only tests with gaps over 1 eV in r²SCAN, on three oxides and TiCoSb, whose gaps reach 2.2 eV, it fell short of all 14 measured coefficients, typically by a third."}, "notes": ["BoltzTraP2 interpolated the bands from 268 k-points that symmetry leaves distinct, and misses further points near the edges by about 1 meV.", "Each mass is that of one parabolic band with as many electrons and the same conductivity or Seebeck coefficient.", "The values without an axis are for grains of all orientations side by side. In so low a symmetry the axes are the conductivity's principal ones, which are found anew at each doping and temperature.", "While one sign of carrier conducts, the coefficient depends on how the relaxation time changes with energy, and not on its length. The second set of values has scattering in proportion to the density of states, which in doped crystals missed measurements by more, nearly always falling short, and sometimes had the wrong sign.", "The highest power factor is sought among the dopings of 10¹⁷ to 10²¹ per cm³ that give the coefficient the carriers' own sign, and leave the Fermi level within 0.5 eV of the gap.", "Doping only moves the Fermi level in the static crystal's bands, which is crude at 10²¹ per cm³. Phonon drag and polarons are left out, and whether the crystal can be so doped or so heated isn't calculated.", "The remaining notes are on the crystal's structure and ground state.", "The gap in r²SCAN is typically 20 to 30% too narrow, by our tests."], "values": {"net_doping_per_cm3": [1e+18, 1e+19, 1e+20, 1e+21], "seebeck_coefficient_microvolt_per_K": {"300 K": [-557, -359, -166, -31], "600 K": [-628, -429, -233, -65], "900 K": [-669, -471, -274, -96]}, "seebeck_coefficient_with_scattering_by_density_of_states_microvolt_per_K": {"300 K": [-534, -336, -146, -14], "600 K": [-600, -402, -206, -32], "900 K": [-635, -436, -238, -50]}, "seebeck_coefficient_by_axis_microvolt_per_K": {"best conducting": {"300 K": [-552, -354, -162, -32], "600 K": [-623, -424, -228, -63], "900 K": [-664, -466, -268, -90]}, "second": {"300 K": [-568, -370, -174, -38], "600 K": [-638, -440, -242, -70], "900 K": [-678, -480, -282, -96]}, "third": {"300 K": [-556, -358, -166, -13], "600 K": [-626, -428, -231, -55], "900 K": [-672, -474, -277, -121]}}, "conductivity_over_relaxation_time_1e18_per_ohm_m_s": {"300 K": [0.023, 0.24, 2.5, 25], "600 K": [0.025, 0.25, 2.5, 24], "900 K": [0.025, 0.25, 2.5, 23]}, "conductivity_over_relaxation_time_by_axis_1e18_per_ohm_m_s": {"best conducting": {"300 K": [0.041, 0.41, 4.3, 40], "600 K": [0.042, 0.42, 4.3, 38], "900 K": [0.041, 0.41, 4.1, 36]}, "second": {"300 K": [0.019, 0.19, 2.1, 26], "600 K": [0.022, 0.22, 2.3, 25], "900 K": [0.023, 0.23, 2.3, 23]}, "third": {"300 K": [0.0097, 0.098, 1.0, 10], "600 K": [0.01, 0.1, 1.1, 9.1], "900 K": [0.01, 0.1, 1.0, 9.2]}}, "fermi_level_above_the_conduction_band_bottom_eV": {"300 K": [-0.11, -0.05, 0.03, 0.26], "600 K": [-0.26, -0.14, 0.0, 0.25], "900 K": [-0.43, -0.25, -0.06, 0.23]}, "conductivity_mass_in_electron_masses": {"300 K": [1.2, 1.2, 1.1, 1.1], "600 K": [1.1, 1.1, 1.1, 1.2], "900 K": [1.1, 1.1, 1.1, 1.2]}, "seebeck_mass_in_electron_masses": {"300 K": [1.6, 1.6, 1.5, 1.0], "600 K": [1.4, 1.4, 1.4, 1.1], "900 K": [1.3, 1.3, 1.3, 1.1]}, "highest_power_factor_over_relaxation_time_1e10_W_per_m_K2_s": {"300 K": 6.9, "600 K": 16, "900 K": 25}, "doping_at_that_power_factor_per_cm3": {"300 K": 1e+20, "600 K": 3e+20, "900 K": 4e+20}, "seebeck_coefficient_at_that_power_factor_microvolt_per_K": {"300 K": -148, "600 K": -154, "900 K": -160}, "gap_of_these_bands_eV": 2.12}, "structure": {"cell": {"a": 6.868, "b": 6.919, "c": 7.087, "beta": 109.72}, "sites": [["Ba", "2e", 0.2799, 0.25, 0.4939], ["Pt", "2a", 0, 0, 0], ["Pt", "2e", 0.5094, 0.25, 0.005], ["S", "2e", 0.0162, 0.25, 0.7861], ["S", "2e", 0.7877, 0.25, 0.5028], ["S", "4f", 0.3605, 0.0037, 0.1334]], "relaxed_in": "r²SCAN", "starting_structure": "a guess, made by putting other elements into another crystal's structure, and relaxing or resizing it with learned potentials"}, "ground_state": {"method": "r²SCAN", "program": "dft", "energy_above_hull_meV_per_atom": 0, "magnetic_order": "none"}, "notes_on_the_results": {"notes": ["The bands are r²SCAN's, corrected by a fit to HSE06's own levels at 36 k-points. Near the edges the fit misses a point that is left out of it by about 6 meV, on average.", "The bands have a gap of 2.12 eV, against a gap of 1.43 eV in r²SCAN with spin–orbit coupling.", "Within 0.3 eV of their bottom, the conduction bands have minima at the zone-boundary point k = (0.5, 0, −0.5) (one valley). Here k is in the reciprocal axes of the conventional cell. Valleys with a barrier of under 15 meV between them count as one."]}, "run_times": {"this_property": ["r²SCAN+SOC single point with band energies, 7 runs (14 atoms, 36 k-points): from 15 s (bands at 35 k-points) to 51 s (bands at 81 k-points) on 16 vCPUs, summing to 3.1 min.", "Gaussian-process model of a hybrid's correction to the bands, 3 runs: 2 s each on 4 vCPUs (AMD EPYC), summing to 6 s.", "HSE06+SOC single point with band energies, 2 runs (14 atoms, 12 k-points, light settings): 77 s (bands at 12 k-points) and 2.2 min (bands at 18 k-points) on 16 vCPUs (AMD EPYC).", "BoltzTraP2, band interpolation and Boltzmann transport (14 atoms, 12 bands, 268 irreducible k-points): 6 s on 4 vCPUs (AMD EPYC).", "BoltzTraP2, band interpolation and search for valleys (14 atoms, 12 bands, 268 irreducible k-points): 4 s on 4 vCPUs (AMD EPYC).", "Together these used 1.8 vCPU-hours."]}}